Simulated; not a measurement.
{"formula": "Cu2GeS3", "space_group": "Cmc2_1", "property": "lattice thermal conductivity", "of": {"temperature_K": 300}, "method": {"name": "the phonons' Boltzmann equation with three-phonon, four-phonon and isotope scattering, and wave-like tunnelling between branches, on forces from r²SCAN", "program": "The DFT code, phono3py 4.13 and FourPhonon 1.3, with our own scripts for the force constants", "known_error": "In our test of r²SCAN near 300 K on 44 crystals that are bonded in three dimensions, it lay typically 13% above single crystals' measured values and 50% above polycrystals', and one in ten was off by a factor of 2."}, "notes": ["The crystal is taken as perfectly ordered, and any mixing of its elements on one kind of site, as in a solid solution, would usually lower the conductivity, and greatly if their masses differ widely.", "The conductivity is a mean over directions, for the perfect lattice as it is at 0 K, whether or not that survives to this temperature.", "The force constants were fitted to the forces in 118 randomly displaced supercells, with Born charges found by perturbation theory with r²SCAN.", "The strongest bonds set the cubic forces' share, which says little of a loosely held atom.", "The carriers' medians are weighted by the heat that each mode carries, and that of the free path needn't be the product of the other two. These medians follow whichever modes still carry the heat, so more scattering can raise them.", "Branches are counted from the lowest at each wavevector.", "The phonons' mesh has 810 wavevectors, and a listed mode's share of the heat is that of all its equivalent wavevectors together. The modes nearest Γ also stand for the longer waves that the mesh misses, so their shares, and those of the lowest frequencies, depend on the mesh.", "Tunnelling between branches is in the conductivity, and is left out of the shares of the heat and of the medians.", "An element's sites are numbered in the order in which the structure lists them.", "Wavevectors q are in the reciprocal axes of the conventional cell.", "The remaining notes are on the crystal's structure and ground state.", "r²SCAN puts Cu's and Ag's filled d levels too high, so such a compound's gap is typically 0.6 to 1.1 eV too narrow, and can close."], "structure": {"cell": {"a": 11.091, "b": 6.436, "c": 6.15}, "sites": [["Cu", "8b", 0.1643, 0.1651, 0], ["Ge", "4a", 0, 0.3259, 0.476], ["S", "4a", 0, 0.333, 0.8579], ["S", "8b", 0.1668, 0.1692, 0.3702]], "relaxed_in": "r²SCAN", "starting_structure": "a calculated one from the Open Quantum Materials Database"}, "values": {"conductivity_W_per_m_K": 6.9, "conductivity_by_axis_W_per_m_K": {"a": 6.8, "b": 6.7, "c": 7.0}, "isotopically_pure_conductivity_W_per_m_K": 6.9, "conductivity_in_100_nm_grains_W_per_m_K": 2.9, "conductivity_by_axis_within_one_100_nm_grain_W_per_m_K": {"a": 2.8, "b": 2.7, "c": 3.1}, "frequency_below_which_heat_is_carried_in_100_nm_grains_cm-1": {"50%": 51, "90%": 99}, "percent_of_heat_by_the_lowest_three_branches_in_100_nm_grains": 80, "lattice_thermal_diffusivity_mm2_per_s": 3.3, "isochoric_heat_capacity_MJ_per_m3_K": 2.05, "heat_carriers": {"median_free_path_nm": 150, "median_speed_km_per_s": 2.6, "median_lifetime_ps": 51, "percent_of_heat_capacity_that_carries_half_the_heat": 0.35}, "frequency_below_which_heat_is_carried_cm-1": {"50%": 39, "90%": 68}, "percent_of_heat_by_frequency_cm-1": {"0 to 20": 12, "20 to 30": 15, "30 to 40": 25, "40 to 50": 19, "50 to 60": 12, "60 to 70": 7, "70 to 80": 3, "80 to 90": 1, "over 90": 5}, "percent_of_heat_by_branch": {"1": 33, "2": 35, "3": 23, "4": 2, "5": 2, "6": 0, "7 to 36": 5}, "modes_that_carry_the_most_heat": [{"branch": 3, "at": "q = (0, 1/9, 0)", "equivalent_wavevectors": 2, "frequency_cm-1": 31, "speed_km_per_s": 5.3, "lifetime_ps": 110, "percent_of_heat": 3.9}, {"branch": 3, "at": "q = (1/5, 0, 0)", "equivalent_wavevectors": 2, "frequency_cm-1": 33, "speed_km_per_s": 5.2, "lifetime_ps": 89, "percent_of_heat": 3.2}, {"branch": 3, "at": "q = (0, 0, 1/9)", "equivalent_wavevectors": 2, "frequency_cm-1": 36, "speed_km_per_s": 5.8, "lifetime_ps": 71, "percent_of_heat": 3.2}, {"branch": 3, "at": "q = (1/5, 0, 1/9)", "equivalent_wavevectors": 4, "frequency_cm-1": 45, "speed_km_per_s": 5.1, "lifetime_ps": 51, "percent_of_heat": 2.9}, {"branch": 2, "at": "q = (0, 1/9, 0)", "equivalent_wavevectors": 2, "frequency_cm-1": 16, "speed_km_per_s": 2.7, "lifetime_ps": 330, "percent_of_heat": 2.9}, {"branch": 3, "at": "q = (0, 1/9, 1/9)", "equivalent_wavevectors": 4, "frequency_cm-1": 44, "speed_km_per_s": 5.1, "lifetime_ps": 48, "percent_of_heat": 2.7}, {"branch": 1, "at": "q = (1/5, 1/9, 1/9)", "equivalent_wavevectors": 8, "frequency_cm-1": 28, "speed_km_per_s": 2.6, "lifetime_ps": 95, "percent_of_heat": 2.5}, {"branch": 2, "at": "q = (1/5, 0, 0)", "equivalent_wavevectors": 2, "frequency_cm-1": 17, "speed_km_per_s": 2.8, "lifetime_ps": 260, "percent_of_heat": 2.5}], "heat_capacity_weighted_anharmonic_linewidth_percent_of_frequency": 3.3, "cubic_forces_at_classical_thermal_displacements_percent_of_harmonic": 21, "four_phonon_percent_of_heat_carrying_phonons_scattering": 14, "tunnelling_percent_of_conductivity": 2}, "measured": ["Measured on Cu2GeS3 (high-temperature, F-43m): thermal conductivity 1.2 W/(m K) (300 K).", "Measured on Cu2GeS3 (high-temperature modification, F-43m): thermal conductivity 1.2 W/(m K) (sample with excess chalcogen).", "Measured on Cu2GeS3 (phase not stated): thermal conductivity 1.2 W/(m K) (300 K, with excess Ge).", "Measured on Cu2GeS3 (high-temperature modification, F-43m): thermal conductivity 1.2 W/(m K) (sample with excess S)."], "ground_state": {"method": "r²SCAN", "program": "dft", "energy_above_hull_meV_per_atom": 16, "magnetic_order": "none"}, "notes_on_the_results": {"notes": ["The conductivity would be 17% higher without four-phonon scattering, and unchanged in the relaxation-time approximation.", "Our own correction for the longest sound waves, which phono3py's mesh samples poorly, gives 18% of the conductivity.", "The grains' walls are taken to scatter every phonon. The conductivity in grains includes 0.14 W/(m K) of tunnelling, which was calculated again with the walls' scattering added to the modes' widths. The values by axis within one grain include tunnelling.", "By the fitted force constants, the lowest optical mode at Γ is 64 cm⁻¹, moving the atoms mostly along a, with 65% of its kinetic energy on Cu, 22% on S (14% on S2) and 13% on Ge; and the lowest mode of the waves that double the cell, at q = (0, 0, 1/2), is 54 cm⁻¹, with 55% of its kinetic energy on Cu, 26% on S (18% on S2) and 19% on Ge. A mode can be low because its atoms are heavy, so these shares needn't show which atom is held most loosely.", "A separate calculation of its harmonic spectrum, by frozen waves, found no imaginary mode at its own wavevectors.", "The remaining notes are on the crystal's structure and ground state.", "Another structure of this formula, one from the Materials Project in space group Cc, lies 7 meV per atom below the crystal."]}, "run_times": {"this_property": ["Drawing of randomly displaced supercells: 2 s on 4 vCPUs (Intel Xeon).", "r²SCAN single point, 84 runs: from 8 s (36 atoms, 12 k-points) to 24 s (60 atoms, 9 k-points) on 16 vCPUs (AMD EPYC), summing to 20 min.", "r²SCAN single point, 38 runs: from 22 s (36 atoms, 2×2×2 k-mesh) to 29 s (48 atoms, 6 k-points) on 4 vCPUs (AMD EPYC), summing to 16 min.", "r²SCAN DFPT permittivity and Born charges with their ground state (12 atoms, 180 k-points, 576-point k-mesh for the density and further k-points of its own for the field's response): 3.8 min on 16 vCPUs (AMD EPYC).", "phono3py and FourPhonon, phonon Boltzmann transport with three-phonon scattering and randomly sampled four-phonon processes, after a fit of force constants to given forces (12 atoms, 810 three-phonon q-points): 5.1 min on 16 vCPUs (AMD EPYC).", "Together these used 8.6 vCPU-hours."]}}